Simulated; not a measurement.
{"material": "amorphous B₆₉Si₂₂Ge₉ oxide", "family": "silicate glasses and oxynitrides", "design": {"base": "B", "second": "Si", "second_percent": 22, "third": "Ge", "third_percent": 9, "fourth": null, "fourth_percent": 0, "nitrogen": 0}, "nominal_atomic_percent": {"B": 25.99, "Ge": 3.39, "O": 62.34, "Si": 8.29}, "method": "One cell of this glass, which learned potentials quenched from the melt and DFT then relaxed. One cell's values scatter about the glass's. Springs kept the hot anions from pairing. So fast a quench leaves more disorder than a real glass has, and the composition may really crystallise or unmix. VASP then calculated the cells in r²SCAN+rVV10 at one k-point, without spin. A cell counts as relaxed if no force is over 0.15 eV/Å. A learned potential proposes how the ions follow a strain or a field, and directions in which it slides are pinned. That can leave one cell's modulus a fifth too high. The moduli are Voigt's averages, an upper bound. Neighbours are counted within 1.32 times the cation's usual distance to its three nearest anions, and their means are over the cations. The mean bond length averages each kind of bond's median. The formation energy is from the elements' crystals and molecules, whose runs had their own cutoff and k-meshes, with no correction. The electrons' responses are plain r²SCAN's. The spectrum is of independent electrons on a finer mesh, with the empty bands raised by HSE06's shift. Tauc's line is fitted where α is 30,000 to 200,000 per cm, and no gap is given where it ends well below the cells' lowest transitions. The index is at 633 nm, from ε∞ in a finite field, with that spectrum's dispersion.", "check_against_measurements": {"summary": "Against measurements on dense films and bulk glasses of oxides and oxynitrides, this method's mean error, and its root-mean-square error in a change, were: density 1% low and 5% (45 cases); Young's modulus 18% low and 21% (29 cases); index 1% high and 3% (34 cases); dielectric constant κ 3% low and 37% (76 cases); Tauc gap 13% low and 23% (31 cases, and 1 with no value). Over amorphous materials of all sorts, they were 1% high and 2% for 50 bond lengths, and 1% high and 13% for 53 coordination numbers. No formation energy or thermal conductivity was compared.", "properties": {"density": {"bar": "met", "least_change_taken_as_resolved": "12%"}, "Young's modulus": {"bar": "missed, with an error in a change of 21% (23% among films), against a bar of 11% and 64% for predicting no change", "least_change_taken_as_resolved": "26%"}, "refractive index": {"bar": "missed, with an error in a change of 4.1% among films, against a bar of 3.5% and 19% for predicting no change", "least_change_taken_as_resolved": "7%"}, "dielectric constant κ": {"bar": "missed, with an error in a change of 37% (45% among films), against a bar of 15% and 90% for predicting no change", "least_change_taken_as_resolved": "57%"}, "Tauc gap": {"bar": "missed, with an error in a change of 23%, against a bar of 9% and 39% for predicting no change", "least_change_taken_as_resolved": "26%"}, "mean bond length": {"bar": "missed, with an error in a change of 2.7% among films, against a bar of 2% and 22% for predicting no change", "least_change_taken_as_resolved": "4%"}, "mean coordination number": {"bar": "missed, with an error in a change of 13% (15% among films), against a bar of 10% and 69% for predicting no change", "least_change_taken_as_resolved": "17%"}}}, "atoms_in_the_cell": {"B": 26, "Ge": 4, "O": 63, "Si": 8}, "density_g_per_cm3": 2.311, "youngs_modulus_gpa": 30.815, "mean_coordination": 3.316, "mean_bond_length_angstrom": 1.48, "formation_energy_ev_per_atom": -2.52, "static_dielectric_constant": 3.874, "refractive_index": 1.511, "tauc_gap_ev": 5.965, "bulk_modulus_gpa": 21.573, "shear_modulus_gpa": 12.21, "electronic_dielectric_constant": 2.256, "hse06_gap_between_levels_at_gamma_ev": 6.484, "failures": [], "structure_from_the_learned_potential": {"cubic_cell_side_angstrom": 10.968, "positions_angstrom": {"B": [[0.463, 4.643, 7.142], [6.337, 9.81, 2.256], [3.787, 6.325, 4.08], [2.236, 5.276, 5.613], [6.791, 8.485, 5.49], [2.388, 2.963, 5.209], [6.815, 6.792, 0.39], [0.678, 6.538, 1.651], [0.218, 8.321, 3.322], [4.454, 1.622, 5.083], [10.58, 10.913, 10.624], [8.544, 2.935, 4.044], [6.573, 1.009, 1.265], [2.047, 9.19, 4.829], [5.455, 10.641, 8.788], [9.372, 0.735, 4.511], [9.146, 5.466, 7.076], [4.961, 5.13, 1.413], [9.567, 7.806, 8.154], [5.673, 10.558, 6.269], [1.709, 9.327, 7.383], [5.431, 8.414, 10.02], [10.841, 2.589, 4.565], [6.843, 4.892, 7.839], [10.56, 9.993, 8.273], [2.966, 1.929, 1.46]], "Ge": [[3.795, 1.582, 9.801], [3.23, 7.169, 8.488], [2.233, 10.467, 0.507], [3.791, 8.579, 2.564]], "O": [[9.567, 7.672, 9.516], [5.203, 1.008, 8.972], [7.682, 9.737, 2.513], [2.967, 4.099, 5.721], [6.496, 7.991, 10.762], [5.239, 2.359, 4.255], [1.656, 3.885, 10.67], [2.547, 6.147, 4.62], [10.092, 10.633, 9.381], [10.747, 6.672, 0.643], [2.313, 9.305, 6.167], [9.173, 10.38, 4.607], [5.199, 4.346, 2.514], [3.327, 2.977, 8.874], [8.787, 2.391, 9.241], [4.962, 0.689, 5.935], [3.758, 5.036, 0.766], [3.084, 9.026, 1.015], [1.171, 5.562, 6.407], [1.349, 5.377, 1.857], [5.526, 8.788, 2.618], [3.117, 9.347, 3.983], [8.329, 1.576, 4.21], [8.421, 3.338, 0.394], [2.684, 0.216, 9.929], [3.961, 2.1, 0.506], [10.03, 1.019, 0.314], [7.859, 5.036, 6.954], [7.054, 4.461, 9.131], [4.942, 6.068, 4.783], [6.48, 2.177, 1.918], [0.768, 8.965, 4.395], [1.08, 3.131, 4.836], [8.145, 6.482, 0.488], [5.86, 10.182, 7.573], [5.308, 9.761, 9.81], [5.596, 5.216, 7.391], [7.481, 3.726, 3.75], [6.338, 7.579, 6.406], [3.803, 6.976, 6.873], [3.822, 6.854, 2.819], [10.624, 1.248, 4.733], [0.999, 7.566, 2.502], [5.913, 5.949, 0.913], [6.248, 9.745, 5.33], [9.82, 3.425, 4.163], [4.546, 7.489, 9.57], [3.088, 1.809, 5.111], [2.025, 8.434, 8.399], [5.807, 10.91, 1.66], [9.554, 5.091, 9.745], [7.426, 0.859, 0.202], [9.806, 9.04, 7.633], [7.81, 8.128, 4.67], [9.421, 6.782, 7.28], [10.097, 4.521, 6.916], [0.544, 10.112, 0.272], [2.467, 3.046, 2.067], [2.615, 5.66, 9.047], [2.432, 0.714, 1.764], [0.801, 10.295, 7.72], [9.853, 8.374, 3.068], [1.01, 3.837, 8.086]], "Si": [[8.605, 9.166, 3.716], [2.327, 4.36, 1.107], [8.688, 1.8, 10.794], [2.192, 4.112, 9.154], [8.443, 3.91, 9.807], [9.514, 6.485, 10.608], [5.223, 6.413, 6.348], [6.084, 3.155, 3.133]]}}, "structure_relaxed_by_dft": {"cubic_cell_side_angstrom": 10.903, "positions_angstrom": {"B": [[0.43, 4.612, 7.105], [6.336, 9.704, 2.244], [3.743, 6.265, 4.039], [2.206, 5.292, 5.623], [6.73, 8.402, 5.483], [2.378, 2.982, 5.23], [6.777, 6.75, 0.364], [0.698, 6.544, 1.636], [0.283, 8.301, 3.328], [4.441, 1.636, 5.083], [10.513, 10.8, 10.525], [8.497, 2.939, 3.988], [6.518, 0.998, 1.273], [2.133, 9.179, 4.797], [5.462, 10.623, 8.758], [9.313, 0.738, 4.508], [9.031, 5.393, 6.959], [4.9, 5.11, 1.384], [9.492, 7.738, 8.043], [5.681, 10.51, 6.252], [1.735, 9.328, 7.311], [5.388, 8.381, 9.958], [10.785, 2.598, 4.552], [6.784, 4.83, 7.779], [10.488, 9.93, 8.151], [2.928, 1.884, 1.49]], "Ge": [[3.773, 1.611, 9.761], [3.16, 7.134, 8.464], [2.223, 10.381, 0.466], [3.801, 8.493, 2.505]], "O": [[9.525, 7.616, 9.406], [5.198, 1.056, 8.944], [7.678, 9.642, 2.512], [2.945, 4.118, 5.76], [6.466, 7.965, 10.69], [5.218, 2.384, 4.259], [1.591, 3.799, 10.641], [2.499, 6.123, 4.585], [10.023, 10.54, 9.279], [10.709, 6.706, 0.627], [2.419, 9.31, 6.132], [9.107, 10.318, 4.629], [5.134, 4.347, 2.503], [3.333, 3.034, 8.859], [8.745, 2.362, 9.173], [4.955, 0.693, 5.914], [3.697, 4.979, 0.737], [3.125, 8.953, 0.942], [1.13, 5.571, 6.41], [1.309, 5.352, 1.86], [5.54, 8.651, 2.548], [3.196, 9.3, 3.931], [8.277, 1.578, 4.159], [8.404, 3.301, 0.405], [2.638, 0.257, 9.837], [3.941, 2.056, 0.551], [9.975, 0.968, 0.301], [7.752, 4.932, 6.831], [7.07, 4.468, 9.079], [4.89, 6.007, 4.758], [6.409, 2.18, 1.896], [0.846, 8.954, 4.388], [1.073, 3.157, 4.848], [8.104, 6.418, 0.445], [5.934, 10.175, 7.559], [5.244, 9.73, 9.757], [5.518, 5.15, 7.385], [7.44, 3.739, 3.701], [6.239, 7.515, 6.402], [3.7, 6.854, 6.846], [3.797, 6.766, 2.763], [10.563, 1.258, 4.743], [1.062, 7.583, 2.466], [5.853, 5.914, 0.86], [6.193, 9.664, 5.306], [9.775, 3.426, 4.105], [4.517, 7.444, 9.496], [3.075, 1.828, 5.121], [1.999, 8.436, 8.348], [5.782, 10.823, 1.699], [9.581, 5.041, 9.702], [7.367, 0.837, 0.201], [9.755, 8.962, 7.505], [7.773, 8.043, 4.691], [9.264, 6.707, 7.196], [10.005, 4.46, 6.853], [0.545, 9.988, 0.224], [2.426, 3.003, 2.102], [2.46, 5.684, 9.088], [2.38, 0.663, 1.762], [0.783, 10.269, 7.586], [9.844, 8.307, 3.115], [0.983, 3.802, 8.043]], "Si": [[8.578, 9.084, 3.74], [2.274, 4.309, 1.13], [8.64, 1.764, 10.723], [2.134, 4.102, 9.138], [8.442, 3.887, 9.757], [9.49, 6.459, 10.527], [5.143, 6.334, 6.329], [6.033, 3.163, 3.11]]}}, "run_times": ["melt and quench on the learned potential PET-MAD-S 1.6 (with VASP's single points, to correct its pressure), 6 runs (98 to 101 atoms): 6,096 to 7,415 s each on 4 vCPUs (AMD EPYC).", "r²SCAN+rVV10 relaxation in VASP, 6 runs (98 to 101 atoms): 652 to 3,924 s each on 16 vCPUs (AMD EPYC, Intel Xeon).", "r²SCAN response to a field in VASP, 4 runs (98 to 101 atoms): 742 to 968 s each on 16 vCPUs (Intel Xeon).", "r²SCAN response to a field in VASP (again, by damped steps, as the Born charges had missed their sum rule), 3 runs (98 to 101 atoms): 1,365 to 2,674 s each on 16 vCPUs (AMD EPYC, Intel Xeon).", "r²SCAN+rVV10 force constants in VASP, 4 runs (98 to 101 atoms): 1,196 to 1,586 s each on 16 vCPUs (AMD EPYC).", "r²SCAN+rVV10 elastic constants in VASP, 6 runs (98 to 101 atoms): 1,337 to 2,580 s each on 16 vCPUs (AMD EPYC, Intel Xeon).", "HSE06 levels in VASP, 4 runs (98 to 101 atoms): 111 to 211 s each on 16 vCPUs (AMD EPYC, Intel Xeon).", "r²SCAN optical spectrum in VASP, 4 runs (98 to 101 atoms): 444 to 508 s each on 16 vCPUs (AMD EPYC, Intel Xeon)."]}